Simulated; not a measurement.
{"property": "binding of a point defect to a dislocation", "host": "ZnTe", "host_structure": "zinc-blende", "dislocation": "30° Shockley partial", "burgers_vector": "1/6⟨112⟩, 2.50 Å long", "line": "⟨110⟩", "glide_plane": "{111}", "core": "Zn core", "form": "glide set, unreconstructed", "defect": "interstitial Li", "series": ["Interstitials at the 30° Shockley partial (Zn core) in ZnTe, by defect", "Interstitial Li at the dislocations of ZnTe, by dislocation"], "definition": "The defect's energy in the perfect crystal less that at its best place found at the core, each over the same cell without it, so that a positive value means attraction. The defect is defined by the atoms added and removed, and may take any shape. The main value has the Fermi level at the middle of each method's own gap, and on each side the charge that HSE06 makes stable there, among those found. The cores' own bands keep their filling.", "cell": "A periodic cell of 576 atoms, 17.3 Å long along the line, has two straight dislocations of opposite sign, joined by a ribbon of intrinsic stacking fault. Each lies 21 Å from the nearest other, and the cell was strained to cancel its mean stress, except along the line. The two cores are chemically unlike, and can carry opposite charges, which shifts each one's electrostatic potential. One dislocation takes the defect.", "method": "Plane-wave PAW DFT in our DFT code, at 0 K, with no vibrations or spin–orbit coupling. Every run has a cutoff of 330 eV (the middle of its fade, and below the program's default for many elements), with our DFT code's larger frozen core for Te, and Gaussian smearing of 0.01 eV. r²SCAN relaxed the structures, at its own lattice. The values in HSE06 and a dielectric-dependent r²SCAN hybrid (12.7% exact exchange, which is 1/ε∞ in r²SCAN) are single points on those. Each supercell's energy follows our DFT code's search for lower electronic states, magnetic ones included. The reference is a perfect supercell of 576 atoms with the same length along the line. Forces are under 0.02 eV/Å, at the k-point (¼, ¼, ¼). Charged cells have Kumagai and Oba's correction, with r²SCAN's static permittivity (a mean of 10.5), and the two cells are aligned by the potential at the atoms farthest from the cores. A charge counts only where our own test finds its carriers bound to the defect, and not spread through the cell or along a core. A carrier that only a hybrid's own relaxation would trap is missed.", "search": "At the core the learned potential PET-MAD made 96 relaxations, from unlike hollows and other places and from random leaps. At each charge of the main search another learned potential relaxed 76 starts. In 176 more in all, the interstitial had changed places with a near atom. DFT relaxed 25 structures: the lowest of those, and at other charges its own lowest and some with a bond opened, and some for their likeness to the crystal's best. The perfect crystal was searched likewise, with 11 in DFT.", "known_errors": "This kind of calculation missed its small check against measurements. In Si, r²SCAN binds neutral O 44% and neutral B 90% more strongly than measured, and neutral Au 53% more weakly, though measurements average over sites. A weaker check of sites, mostly against images of nitride alloys, passed with 9 of 10: in eight cases in GaN, AlN and diamond (four from one experiment) r²SCAN puts the solute on the observed side of the core, as its size alone would, and in GaN it picks the dislocation that gathers more Al, but not the one that gathers more Mg. Binding energies in other hosts, and the charge levels, are unchecked. In 15 repeats, a cell with 1.8 times the atoms changed r²SCAN's binding by 0.025 eV (3%) on average, and by up to 0.08 eV (20%) for a charged dopant in GaAs. In 5, a longer line changed it by 0.016 eV (1%) on average. In 29 random cases, two searches from different seeds, one twice as wide and neither with exchanges of atoms, gave main values within 0.05 eV in 25. For a vacancy and an interstitial in SiC they differed by 0.6 and 0.7 eV (19 and 66%). In 6 cases the energy at some charge differed by over 0.1 eV, so the other charges and the levels are less sure. On 67 bindings in 14 semiconductors, r²SCAN in VASP differed by 0.024 eV (2%) on average, and at most by 0.18 eV (43%), for Cu in InP. That leaves out five in which VASP ended in another spin state, and those in which it gave no value. In 58 tests of r²SCAN, PBEsol and RPBE on small cells, these settings gave forces within 0.5% of those at 600 eV with the default cores.", "doubts": ["A charged defect's binding here includes the electrostatic potential of a charged line, which depends on the distance to the other core, and in a real crystal on its screening."], "charge": {"at_the_core": -1, "in_the_perfect_crystal": 1}, "binding_energy_eV": {"r²SCAN": 0.14, "HSE06": -0.11, "dielectric-dependent r²SCAN hybrid": 0.07}, "agreement": "They disagree on the sign. They span 0.25 eV, or 234% of their mean size.", "by_charge": {"+3": {"r²SCAN at the core": "leaves holes in a band", "r²SCAN in the perfect crystal": "leaves holes in a band"}, "+1": {"r²SCAN at the core": "4 Zn + 6 Te at 2.75–3.17 Å, 0.0 μB", "r²SCAN in the perfect crystal": "4 Zn + 6 Te at 2.78–3.06 Å, 0.0 μB", "binding_eV": {"r²SCAN": -0.19, "HSE06": -0.2}}, "0": {"r²SCAN at the core": "5 Zn + 6 Te at 2.80–3.48 Å, 1.0 μB", "r²SCAN in the perfect crystal": "4 Te + 1 Zn at 2.56–2.79 Å, 1.0 μB, and metastable, as freeing carriers to a band gains 0.45 eV"}, "−1": {"r²SCAN at the core": "4 Zn + 3 Te at 2.57–3.16 Å, 0.0 μB", "r²SCAN in the perfect crystal": "4 Te + 1 Zn at 2.62–2.77 Å, 0.0 μB", "binding_eV": {"r²SCAN": 1.99, "HSE06": 1.99}}, "−3": {"r²SCAN at the core": "5 Te + 5 Zn at 2.99–3.67 Å, 0.0 μB, but not stable while the clean core is neutral, so the core itself may hold these carriers", "r²SCAN in the perfect crystal": "leaves electrons in a band"}}, "charge_levels": {"about": "Transitions between the charges that count, in eV above the perfect crystal's valence edge, so with no shallow, hydrogen-like ones. HSE06 has only the charges that r²SCAN makes stable, or nearly so, in or near its gap, at the core or in the crystal. The core's are given only within the window in which the clean core stays neutral, as judged by the clean array's bands and by opening or forming a bond to trap two carriers, with like trials of one.", "r²SCAN": {"crystal's_gap": 1.8, "in_the_perfect_crystal": "none found", "window": [0.44, 1.04], "at_the_core": {"+1/−1": 0.73}, "binding_eV_with_the_Fermi_level_at_the_window's_ends": [-0.19, 0.43]}, "HSE06": {"crystal's_gap": 2.24, "in_the_perfect_crystal": {"+1/−1": 2.17}, "window": [0.5, 1.39], "at_the_core": {"+1/−1": 1.07}, "binding_eV_with_the_Fermi_level_at_the_window's_ends": [-0.2, 0.43]}}, "by_place": {"about": "r²SCAN's binding at each unlike place that it relaxed, with the charge +1 there and in the perfect crystal.", "columns": ["x from the core's middle (Å)", "y", "the clean site's volume (% over the crystal's)", "nearest atoms", "binding (eV)"], "rows": [[1.9, -6.4, 1.7, "4 Zn + 6 Te at 2.75–3.17 Å", -0.19], [-3.2, -5.4, 2.1, "4 Te + 6 Zn at 2.70–3.19 Å", -0.19], [4.6, -2.6, 2.4, "3 Zn + 6 Te at 2.75–3.35 Å", -0.23], [-3.3, -2.8, 1.7, "4 Zn + 6 Te at 2.74–3.23 Å", -0.3], [0.6, -2.6, 5.7, "4 Zn + 6 Te at 2.90–3.37 Å", -0.36]]}, "structures_in_r²SCAN": {"about": "Of the main states. Atoms are given in Å from the guest, with z along the line, and at the core y normal to {111}. The crystal's nearest neighbours are 2.65 Å apart. An interstitial's clean site is the six nearest atoms of the clean cell. A Löwdin charge depends on its basis, and suits only a comparison of the two places.", "clean_core": {"period_ang": 4.32, "in_8.65_ang_of_line": {"rings_of_3_4_5_or_7_atoms": {}, "atoms_without_their_four_usual_neighbours": {"Zn bonded to 3 Te": 2}}, "shortest_and_longest_bonds_ang": {"Zn–Te": [2.56, 2.72]}, "least_and_greatest_bond_angle_deg": [93, 125]}, "at_the_core": {"ang_from_the_core's_middle": 2.1, "side": "away from the extra half-plane (stretched)", "clean_site's_Voronoi_volume_percent_over_the_crystal's": 5.4, "electron's_potential_energy_at_the_clean_site_over_the_far_atoms'_eV": -0.45, "nearest_atoms": "4 Zn + 3 Te at 2.57–3.16 Å", "host_atoms_that_moved_over_0.3_bonds": 2, "Lowdin_charge_e": 0.55, "moment_added_to_the_cell_muB": 0.0, "charge_correction_eV": 0.06, "atoms": ["Li 0.00 0.00 0.00", "Zn -0.58 2.36 -0.83", "Zn -0.40 2.23 1.56", "Te -1.02 -2.41 1.22", "Zn 1.63 -1.71 1.73", "Te 1.56 1.09 -2.27", "Te 1.90 0.94 2.09", "Zn -2.50 -1.64 -1.05", "Te -2.81 1.00 -1.39", "Zn 1.52 -1.57 -2.67", "Zn 3.04 1.86 -0.14", "Te 2.78 -2.54 -0.51", "Te -2.51 1.11 2.98", "Te -1.04 -2.45 -3.08", "Zn -2.39 -1.51 3.30", "Zn -3.95 1.87 0.84"]}, "in_the_perfect_crystal": {"nearest_atoms": "4 Zn + 6 Te at 2.78–3.06 Å", "host_atoms_that_moved_over_0.3_bonds": 0, "Lowdin_charge_e": 0.57, "moment_added_to_the_cell_muB": 0.0, "charge_correction_eV": 0.07, "atoms": ["Li 0.00 0.00 0.00", "Zn -2.62 -0.93 0.00", "Zn 1.32 -0.93 -2.26", "Zn 0.01 2.78 0.00", "Zn 1.32 -0.93 2.27", "Te -2.48 1.76 0.00", "Te -1.24 -1.76 -2.15", "Te 1.25 1.76 -2.15", "Te -1.24 -1.76 2.16", "Te 1.25 1.76 2.16", "Te 2.50 -1.76 0.00"]}}, "run_times": ["r²SCAN relaxation of the host alone in the dipole's cell, with a search for lower electronic states, in our DFT code (576 atoms): 57 s on one H100.", "a search of a defect's sites and shapes, with the learned potential PET-MAD, 2 runs (576 atoms): 182 to 246 s each on 16 vCPUs (Intel Xeon).", "r²SCAN relaxation of the defect in the dipole's cell, with a search for lower electronic states, in our DFT code, 25 runs (577 atoms): 56 to 324 s each on one H100.", "relaxations with a learned potential, and not DFT, 15 runs (577 atoms): 4 to 21 s each on one shared H100.", "r²SCAN relaxation of the host after the guest has left, in the dipole's cell, with a search for lower electronic states, in our DFT code, 5 runs (576 atoms): 71 to 81 s each on one H100.", "HSE06 single point of the defect in the dipole's cell, with a search for lower electronic states, in our DFT code, 3 runs (577 atoms): 131 to 136 s each on one H100.", "HSE06 single point of the host alone in the dipole's cell, with a search for lower electronic states, in our DFT code (576 atoms): 124 s on one H100.", "r²SCAN relaxation of carriers that the clean core traps, in the dipole's cell, with a search for lower electronic states, in our DFT code, 6 runs (576 atoms): 71 to 359 s each on one H100.", "HSE06 single point of carriers that the clean core traps, in the dipole's cell, with a search for lower electronic states, in our DFT code, 3 runs (576 atoms): 129 to 148 s each on one H100.", "dielectric-dependent r²SCAN hybrid single point of the defect in the dipole's cell, with a search for lower electronic states, in our DFT code (577 atoms): 191 s on one H100.", "dielectric-dependent r²SCAN hybrid single point of the host alone in the dipole's cell, with a search for lower electronic states, in our DFT code (576 atoms): 190 s on one H100.", "r²SCAN relaxation of the host alone in the perfect supercell, with a search for lower electronic states, in our DFT code (576 atoms): 49 s on one H100.", "r²SCAN relaxation of the defect in the perfect supercell, with a search for lower electronic states, in our DFT code, 11 runs (577 atoms): 54 to 89 s each on one H100.", "HSE06 single point of the defect in the perfect supercell, with a search for lower electronic states, in our DFT code, 2 runs (577 atoms): 135 to 138 s each on one H100.", "HSE06 single point of the host alone in the perfect supercell, with a search for lower electronic states, in our DFT code (576 atoms): 127 s on one H100.", "dielectric-dependent r²SCAN hybrid single point of the defect in the perfect supercell, with a search for lower electronic states, in our DFT code (577 atoms): 193 s on one H100.", "dielectric-dependent r²SCAN hybrid single point of the host alone in the perfect supercell, with a search for lower electronic states, in our DFT code (576 atoms): 191 s on one H100."]}